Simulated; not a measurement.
{"formula": "Na2AgSb", "space_group": "Cmcm", "property": "spin–orbit splittings at the band edges", "method": {"name": "r²SCAN with spin–orbit coupling", "program": "dft", "known_error": "In our tests on 11 semiconductors with no atom heavier than tellurium, r²SCAN's split-off energies were typically 5% under the measured ones (in Carrier and Wei, arXiv:cond-mat/0403409), while its gaps are usually too narrow, and its spin splittings have had only one test against measurement (Sakano et al., arXiv:1205.3005)."}, "notes": ["The bands, and so the gap, were made self-consistent with spin–orbit coupling, with no atom moved.", "The crystal has an inversion, which with time reversal keeps every level twofold, so no band's spins are split.", "Coordinates of k are in the reciprocal axes of the conventional cell.", "The remaining notes are on the crystal's structure and ground state.", "Without spin–orbit coupling, a narrow gap in r²SCAN+rVV10 of a compound of Sb, Te, Hg or Tl can be too wide as well as too narrow."], "caution": "The crystal's structure or ground state is in some doubt; see the notes after the results.", "values": {"r²SCAN_gap_without_the_coupling_eV": 0.86, "r²SCAN_gap_with_the_coupling_eV": 0.82, "valence_top_at": "zone-boundary point k = (1, 0, 0)", "conduction_bottom_at": "Γ", "valence_spin_splitting_meV": 0, "valence_spin_splitting_coefficient_α_eV_Å": 0, "conduction_spin_splitting_meV": 0, "conduction_spin_splitting_coefficient_α_eV_Å": 0}, "structure": {"cell": {"a": 9.162, "b": 7.866, "c": 5.701}, "sites": [["Na", "8g", 0.1776, 0.3509, 0.25], ["Ag", "4a", 0, 0, 0], ["Sb", "4c", 0, 0.7084, 0.25]], "relaxed_in": "r²SCAN+rVV10", "starting_structure": "a measured one from the Crystallography Open Database"}, "ground_state": {"method": "r²SCAN+rVV10", "program": "dft", "energy_above_hull_meV_per_atom": 0, "magnetic_order": "none"}, "notes_on_the_results": {"notes": ["Without the coupling, neither edge is a threefold level that lies clear of the other bands, so no split-off energy is given.", "The remaining notes are on the crystal's structure and ground state.", "Learned potentials relaxed some other structures of this formula and put them higher, and DFT didn't calculate them, so one may still be lower."]}, "run_times": {"this_property": ["r²SCAN single point, 2 runs (8 atoms): 4 s (48 k-points) and 9 s (180 k-points) on 4 vCPUs (AMD EPYC).", "r²SCAN single point with band energies, 2 runs (8 atoms, 120 k-points): 14 s (bands at 53 k-points) and 17 s (bands at 118 k-points) on 4 vCPUs (AMD EPYC).", "r²SCAN+SOC single point with band energies (8 atoms, 105 k-points, with a search for the band edges over many further k-points): 11 s on 16 vCPUs (AMD EPYC).", "Together these used 5.9 vCPU-minutes."]}}